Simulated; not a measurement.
{"formula": "Sr4Sn4O11", "space_group": "Pm", "property": "elastic stiffness", "method": {"name": "r²SCAN, from the stresses under strains of about 1% with the atoms relaxed, at 0 K", "program": "dft", "known_error": "In our tests of r²SCAN on semiconductors and insulators without moments, the bulk modulus was typically 6% from the measured one (167 crystals), and the shear modulus 4%, mostly too high (57). The strained cells have tetrahedra with Blöchl's correction."}, "notes": ["The constants are the independent ones, in Voigt's notation, with x along a and y in the plane of a and b.", "The first three moduli are a polycrystal's, as Hill's means of Reuss's and Voigt's bounds, and they give the sound speeds and the Debye temperature. The hydrostatic bulk modulus is a single crystal's, in the limit of zero pressure. The minimum conductivity is Cahill's estimate of what vibrations alone would carry in the same solid fully disordered, at high temperature, and isn't the crystal's.", "An elastically stable crystal can still have unstable vibrations.", "The values leave out spin–orbit coupling.", "The remaining notes are on the crystal's structure and ground state.", "The gap of an oxide of Zn, Cd, In or tetravalent Sn in r²SCAN is often half the real one."], "structure": {"cell": {"a": 5.796, "b": 7.876, "c": 5.824, "beta": 90.27}, "sites": [["Sr", "1a", 0, 0, 0], ["Sr", "1a", 0.4947, 0, 0.5038], ["Sr", "1b", 0.5007, 0.5, 0.5618], ["Sr", "1b", 0.9846, 0.5, 0.0569], ["Sn", "2c", 0.4938, 0.2506, 0.0311], ["Sn", "2c", 0.997, 0.26, 0.5311], ["O", "1a", 0.5684, 0, 0.0539], ["O", "1a", 0.9301, 0, 0.5417], ["O", "1b", 0.4169, 0.5, 0.0055], ["O", "2c", 0.2144, 0.2208, 0.2479], ["O", "2c", 0.2789, 0.213, 0.7504], ["O", "2c", 0.7117, 0.2925, 0.3091], ["O", "2c", 0.772, 0.2866, 0.8119]], "relaxed_in": "r²SCAN", "starting_structure": "a calculated one from the Open Quantum Materials Database"}, "values": {"bulk_modulus_GPa": 131, "shear_modulus_GPa": 71.8, "young_modulus_GPa": 182, "poisson_ratio": 0.27, "elastically_stable": true, "elastic_constants_GPa": {"C11": 251, "C12": 86.3, "C13": 91.9, "C22": 202, "C23": 69.2, "C33": 243, "C44": 78.2, "C55": 65.2, "C66": 68.4, "C15": 0.0, "C25": -8.2, "C35": -1.3, "C46": 1.8}, "density_g_per_cm3": 6.25, "hydrostatic_bulk_modulus_GPa": 130, "bulk_modulus_bounds_GPa": [130, 132], "shear_modulus_bounds_GPa": [71.4, 72.2], "universal_anisotropy_index": 0.08, "bulk_over_shear_modulus": 1.82, "young_moduli_along_x_y_z_GPa": [196, 164, 201], "linear_compressibilities_along_x_y_z_per_TPa": [1.95, 3.3, 2.44], "longitudinal_sound_speed_km_per_s": 6.02, "transverse_sound_speed_km_per_s": 3.39, "mean_sound_speed_km_per_s": 3.77, "debye_temperature_K": 466, "minimum_lattice_thermal_conductivity_W_per_m_K": 1.2}, "ground_state": {"method": "r²SCAN", "program": "dft", "energy_above_hull_meV_per_atom": 84, "magnetic_order": "none"}, "run_times": {"this_property": ["r²SCAN relaxation in a fixed cell for the elastic constants, 9 runs (19 atoms, 1,188 k-points): from 83 s (3 steps) to 3.1 min (8 steps) on 16 vCPUs (AMD EPYC), summing to 19 min.", "r²SCAN single point for the elastic constants (19 atoms, 1,188 k-points): 56 s on 16 vCPUs (AMD EPYC).", "Together these used 5.4 vCPU-hours."]}}